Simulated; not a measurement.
{"material": "LaS on AlN(0001)", "family": "contacts to nitride semiconductors", "design": {"semiconductor": "AlN", "face": "(0001)", "contact": "LaS"}, "name": "LaS on AlN(0001)", "semiconductor": "AlN", "semiconductor_face": "(0001)", "contact": "LaS", "contact_structure": "relaxed from COD 1539531", "contact_space_group": "Fm-3m", "spin": "none, so any magnetic order is left out", "terminating_element": null, "segregated_element": null, "method": "Periodic cells of alternating semiconductor and contact, each with two interfaces and its own orientation of the contact, which takes the strain. The learned potential PET-MAD chose each cell's endings and arrangement. Our DFT code then relaxed all but the semiconductor's middle in r²SCAN (PAW, 480 eV). A barrier joins r²SCAN's Fermi level to the bulk's HSE06 band edges through the electrostatic potential in that middle, with spin–orbit coupling in the valence edge. It is the named face's, and the interface energy is the mean of that face's and the opposite one's. The interface energy is against the bulk semiconductor and the strained contact, whose strain energy is the learned potential's, at the chemical potentials given, which are in the middle of any range that is left free, and against the pure element for any added atoms. That with no reservoir has each cell at the potentials that favour it least, of those that the two crystals allow. A relaxation has settled once its forces are under 0.12 eV/Å and the next step promises under 0.03 eV, or once they are under 0.35 eV/Å and two steps have gained under 0.03 eV.", "check_against_measurements": {"summary": "This method failed its comparison with measurements on such contacts. Against published electron barriers of 13 contacts on GaN and AlN, it was 1.16 eV off (root mean square), though studies of n-type and p-type layers differ by more than that among themselves. Within one study, the difference between two contacts was 1.00 eV off, which is worse than the 0.42 eV of predicting none. AlGaN₂, BN, most compounds and interface energies are unchecked. That comparison came before the search was made to favour stoichiometric faces, and a rerun of most of its cases was still worse than predicting none. The calculated gaps of GaN and AlN are 3.15 and 5.61 eV, against a measured 3.43 (Liu et al., MRS Proceedings) and 6.02 (Physical Review B 82, 075208, 2010). So these values are this method's, and aren't known to be a real contact's.", "properties": {}}, "notes": ["with one cell, the barrier is that of the arrangement found, and another search could give a different one", "on this polar face the barrier is rough, as the potential's slope in the semiconductor's middle is followed in a straight line to the face", "every interface is clean and at 0 K; the search lets the outer 3 to 4 Å of each crystal mix, which for a reactive metal can take up most or all of the contact, as that may be only 11 Å thick", "the search is short and can miss the lowest arrangement, and the barriers have no image lowering or band bending", "the k-mesh is shifted to leave out the zone's centre, so states at a band's very edge aren't sampled; a negative barrier means that the Fermi level lies in the band, and its size is rough", "VASP supplied the band edges' small steps from the k-mesh to the true extrema, and the spin–orbit shift", "in choosing the cells, any more or less N than a stoichiometric face has was priced at whichever end of the semiconductor's range of chemical potentials favours it least", "the search could add or remove outer atoms, so the element that meets the contact needn't be the one that usually ends this face"], "electron_barrier_eV": 0.55, "hole_barrier_eV": 5.06, "hse06_band_gap_eV": 5.61, "interface_energy_J_per_m2": 1.71, "interface_energy_with_no_reservoir_J_per_m2": 2.04, "values_are": "means over the cells", "cells_without_a_result": 0, "barrier_standard_error_eV": 0.27, "barrier_standard_error_is": "from the 0.27 eV by which such a contact's cells usually scatter", "chemical_potentials_against_the_elements_eV": {"Al": -1.63, "N": -1.63, "La": -2.44, "S": -2.44}, "cells": [{"contact_face": "(111)", "contact_strains_percent": [-1.3, -1.3], "area_angstrom2": 58.5, "formula": "Al63La15N63S16", "electron_barrier_eV": 0.55, "hole_barrier_eV": 5.06, "interface_energy_J_per_m2": 1.71, "rough_electron_barrier_at_the_opposite_face_eV": 3.1, "k_mesh": [4, 4, 1], "largest_force_eV_per_angstrom": 0.072, "relaxation_settled": true, "thickest_mixed_layer_angstrom": 0.0, "contact_atoms": 31, "contact_atoms_over_3.6_angstrom_from_the_semiconductors": 24, "structure_from_the_learned_potential": {"lattice_angstrom": [[-1.553, 8.069, 0.0], [-6.212, -5.38, 0.0], [-2.334, -5.84, 36.87]], "species": ["S", "S", "S", "S", "La", "La", "La", "N", "N", "N", "N", "N", "N", "N", "Al", "Al", "Al", "Al", "Al", "Al", "Al", "N", "N", "N", "N", "N", "N", "N", "Al", "Al", "Al", "Al", "Al", "Al", "Al", "N", "N", "N", "N", "N", "N", "N", "Al", "Al", "Al", "Al", "Al", "Al", "Al", "N", "N", "N", "N", "N", "N", "N", "Al", "Al", "Al", "Al", "Al", "Al", "Al", "N", "N", "N", "N", "N", "N", "N", "Al", "Al", "Al", "Al", "Al", "Al", "Al", "N", "N", "N", "N", "N", "N", "N", "Al", "Al", "Al", "Al", "Al", "Al", "Al", "N", "N", "N", "N", "N", "N", "N", "Al", "Al", "Al", "Al", "Al", "Al", "Al", "N", "N", "N", "N", "N", "N", "N", "Al", "Al", "Al", "Al", "Al", "Al", "Al", "N", "N", "N", "N", "N", "N", "N", "Al", "Al", "Al", "Al", "Al", "Al", "Al", "S", "S", "S", "S", "La", "La", "La", "La", "S", "S", "S", "S", "La", "La", "La", "La", "S", "S", "S", "S", "La", "La", "La", "La"], "cartesian_positions_angstrom": [[-6.874, 2.05, -14.19], [-2.987, 1.103, -14.19], [-4.108, 4.941, -14.185], [-6.208, -1.784, -13.936], [-2.513, 3.716, -12.18], [-5.055, -4.035, -12.179], [-4.837, 0.336, -12.176], [-4.66, 2.685, -10.555], [-3.042, 5.306, -10.349], [-3.201, -0.023, -10.348], [-6.185, -5.29, -10.35], [-6.176, -0.008, -10.251], [-1.568, 2.724, -10.248], [-4.682, -2.723, -10.249], [-1.554, -0.899, -9.867], [-3.12, 1.751, -9.695], [-4.616, 4.487, -9.696], [-6.242, 1.824, -9.696], [-4.642, -0.968, -9.556], [-6.281, -3.571, -9.556], [-1.503, 4.531, -9.554], [-1.553, -0.898, -7.872], [-3.12, 1.794, -7.807], [-4.654, 4.468, -7.808], [-6.203, 1.803, -7.808], [-4.654, -0.914, -7.713], [-6.229, -3.584, -7.713], [-1.541, 4.494, -7.712], [-3.082, -0.006, -7.19], [-1.57, 8.049, -7.19], [-3.115, 5.402, -7.189], [-4.659, 2.688, -7.172], [-4.652, -2.713, -7.143], [-6.196, 0.016, -7.142], [-1.576, 2.693, -7.142], [-4.654, -2.7, -5.264], [-6.207, 0.007, -5.264], [-3.096, 0.001, -5.291], [-4.659, 2.688, -5.284], [-0.003, -0.012, -5.291], [-1.563, 2.689, -5.264], [-3.114, 5.386, -5.291], [-6.216, -3.594, -4.68], [-1.557, 4.488, -4.68], [-4.652, -0.898, -4.68], [-6.214, 1.797, -4.672], [-1.553, -0.898, -4.676], [-3.11, 1.789, -4.673], [-4.655, 4.481, -4.673], [-6.212, -3.586, -2.781], [-1.553, 4.483, -2.781], [-4.659, -0.897, -2.781], [-6.212, 1.793, -2.781], [-1.553, -0.897, -2.781], [-3.106, 1.793, -2.781], [-4.659, 4.483, -2.781], [-4.659, -2.69, -2.193], [-6.212, 0.0, -2.193], [-3.106, 0.0, -2.193], [-4.659, 2.69, -2.193], [0.0, 0.0, -2.193], [-1.553, 2.69, -2.193], [-3.106, 5.38, -2.193], [-4.659, -2.69, -0.294], [-6.212, 0.0, -0.294], [-3.106, 0.0, -0.294], [-4.659, 2.69, -0.294], [0.0, 0.0, -0.294], [-1.553, 2.69, -0.294], [-3.106, 5.38, -0.294], [-6.212, -3.586, 0.294], [-1.553, 4.483, 0.294], [-4.659, -0.897, 0.294], [-6.212, 1.793, 0.294], [-1.553, -0.897, 0.294], [-3.106, 1.793, 0.294], [-4.659, 4.483, 0.294], [-6.212, -3.586, 2.193], [-1.553, 4.483, 2.193], [-4.659, -0.897, 2.193], [-6.212, 1.793, 2.193], [-1.553, -0.897, 2.193], [-3.106, 1.793, 2.193], [-4.659, 4.483, 2.193], [-4.659, -2.69, 2.781], [-6.212, 0.0, 2.781], [-3.106, 0.0, 2.781], [-4.659, 2.69, 2.781], [0.0, 0.0, 2.781], [-1.553, 2.69, 2.781], [-3.106, 5.38, 2.781], [-4.659, -2.69, 4.702], [-6.209, 0.003, 4.708], [-3.11, 0.005, 4.702], [-4.652, 2.692, 4.703], [-0.004, 0.001, 4.708], [-1.555, 2.683, 4.702], [-3.105, 5.376, 4.707], [-6.212, -3.582, 5.251], [-1.547, 4.474, 5.241], [-4.656, -0.899, 5.25], [-6.207, 1.804, 5.241], [-1.564, -0.897, 5.242], [-3.106, 1.794, 5.264], [-4.662, 4.482, 5.251], [-1.582, -0.907, 7.173], [-6.205, 1.826, 7.173], [-1.528, 4.463, 7.173], [-4.661, 4.487, 7.19], [-6.207, -3.584, 7.189], [-4.658, -0.9, 7.189], [-3.105, 1.794, 7.224], [-6.203, 0.03, 7.666], [-0.029, -0.006, 7.667], [-3.084, 5.359, 7.669], [-4.658, -2.688, 7.73], [-3.123, -0.005, 7.742], [-1.538, 2.678, 7.742], [-4.654, 2.71, 7.741], [-6.196, 0.109, 9.584], [-0.101, -0.039, 9.587], [-3.018, 5.314, 9.59], [-4.659, -2.688, 9.718], [-3.157, -0.024, 9.737], [-4.655, 2.751, 9.738], [-1.502, 2.659, 9.738], [-6.263, 1.895, 10.131], [-1.438, 4.479, 10.138], [-1.615, -0.99, 10.138], [-4.757, -0.883, 10.228], [-6.172, -3.675, 10.231], [-4.601, 4.566, 10.23], [-3.106, 1.796, 10.26], [-6.224, -1.002, 12.252], [-3.982, 5.892, 12.255], [-6.894, 3.201, 12.255], [-3.107, 1.795, 12.532], [-5.47, 1.329, 14.138], [-1.524, -0.017, 14.142], [-2.334, 4.07, 14.144], [-4.665, -2.686, 14.166], [-1.552, 6.274, 15.823], [-4.665, 3.57, 15.788], [-0.793, 2.245, 15.793], [-3.875, -0.434, 15.788], [-3.113, 1.798, 17.536], [-6.205, -0.893, 17.536], [-3.883, 5.825, 17.519], [-6.995, 3.13, 17.535], [-2.327, 4.069, 19.282], [-5.438, 1.345, 19.315], [-1.593, -0.017, 19.283], [-4.633, -2.715, 19.283], [-3.916, -0.487, 20.996], [-0.78, 2.239, 20.902], [-4.616, 3.577, 20.995], [-1.571, 6.317, 20.996]]}, "structure_relaxed_in_r2scan": {"lattice_angstrom": [[-1.553, 8.069, 0.0], [-6.212, -5.38, 0.0], [-2.313, -5.793, 36.757]], "species": ["S", "S", "S", "S", "La", "La", "La", "N", "N", "N", "N", "N", "N", "N", "Al", "Al", "Al", "Al", "Al", "Al", "Al", "N", "N", "N", "N", "N", "N", "N", "Al", "Al", "Al", "Al", "Al", "Al", "Al", "N", "N", "N", "N", "N", "N", "N", "Al", "Al", "Al", "Al", "Al", "Al", "Al", "N", "N", "N", "N", "N", "N", "N", "Al", "Al", "Al", "Al", "Al", "Al", "Al", "N", "N", "N", "N", "N", "N", "N", "Al", "Al", "Al", "Al", "Al", "Al", "Al", "N", "N", "N", "N", "N", "N", "N", "Al", "Al", "Al", "Al", "Al", "Al", "Al", "N", "N", "N", "N", "N", "N", "N", "Al", "Al", "Al", "Al", "Al", "Al", "Al", "N", "N", "N", "N", "N", "N", "N", "Al", "Al", "Al", "Al", "Al", "Al", "Al", "N", "N", "N", "N", "N", "N", "N", "Al", "Al", "Al", "Al", "Al", "Al", "Al", "S", "S", "S", "S", "La", "La", "La", "La", "S", "S", "S", "S", "La", "La", "La", "La", "S", "S", "S", "S", "La", "La", "La", "La"], "cartesian_positions_angstrom": [[-6.892, 2.067, -14.086], [-2.995, 1.07, -14.079], [-4.079, 4.957, -14.076], [-6.213, -1.79, -13.863], [-2.521, 3.524, -12.208], [-4.917, -3.945, -12.205], [-5.011, 0.414, -12.217], [-4.659, 2.692, -10.467], [-3.056, 5.31, -10.3], [-3.19, -0.01, -10.301], [-6.177, -5.301, -10.302], [-6.175, 0.001, -10.183], [-1.57, 2.72, -10.186], [-4.678, -2.723, -10.181], [-1.553, -0.897, -9.893], [-3.126, 1.746, -9.672], [-4.61, 4.489, -9.671], [-6.241, 1.833, -9.672], [-4.634, -0.953, -9.572], [-6.274, -3.58, -9.567], [-1.515, 4.533, -9.572], [-1.552, -0.896, -7.834], [-3.126, 1.796, -7.762], [-4.65, 4.464, -7.761], [-6.2, 1.81, -7.762], [-4.654, -0.911, -7.694], [-6.228, -3.583, -7.692], [-1.542, 4.494, -7.695], [-3.083, -0.008, -7.197], [-1.571, 8.054, -7.196], [-3.11, 5.403, -7.197], [-4.659, 2.69, -7.156], [-4.653, -2.709, -7.158], [-6.197, 0.015, -7.159], [-1.573, 2.695, -7.157], [-4.655, -2.697, -5.253], [-6.208, 0.007, -5.254], [-3.096, 0.001, -5.275], [-4.659, 2.69, -5.254], [-0.004, -0.009, -5.274], [-1.561, 2.69, -5.252], [-3.112, 5.388, -5.275], [-6.214, -3.592, -4.696], [-1.556, 4.489, -4.696], [-4.652, -0.896, -4.696], [-6.216, 1.796, -4.685], [-1.553, -0.896, -4.688], [-3.107, 1.788, -4.685], [-4.654, 4.485, -4.685], [-6.212, -3.586, -2.781], [-1.553, 4.483, -2.781], [-4.659, -0.897, -2.781], [-6.212, 1.793, -2.781], [-1.553, -0.897, -2.781], [-3.106, 1.793, -2.781], [-4.659, 4.483, -2.781], [-4.659, -2.69, -2.193], [-6.212, 0.0, -2.193], [-3.106, 0.0, -2.193], [-4.659, 2.69, -2.193], [0.0, 0.0, -2.193], [-1.553, 2.69, -2.193], [-3.106, 5.38, -2.193], [-4.659, -2.69, -0.294], [-6.212, 0.0, -0.294], [-3.106, 0.0, -0.294], [-4.659, 2.69, -0.294], [0.0, 0.0, -0.294], [-1.553, 2.69, -0.294], [-3.106, 5.38, -0.294], [-6.212, -3.586, 0.294], [-1.553, 4.483, 0.294], [-4.659, -0.897, 0.294], [-6.212, 1.793, 0.294], [-1.553, -0.897, 0.294], [-3.106, 1.793, 0.294], [-4.659, 4.483, 0.294], [-6.212, -3.586, 2.193], [-1.553, 4.483, 2.193], [-4.659, -0.897, 2.193], [-6.212, 1.793, 2.193], [-1.553, -0.897, 2.193], [-3.106, 1.793, 2.193], [-4.659, 4.483, 2.193], [-4.659, -2.69, 2.781], [-6.212, 0.0, 2.781], [-3.106, 0.0, 2.781], [-4.659, 2.69, 2.781], [0.0, 0.0, 2.781], [-1.553, 2.69, 2.781], [-3.106, 5.38, 2.781], [-4.659, -2.69, 4.69], [-6.209, 0.003, 4.691], [-3.111, 0.004, 4.69], [-4.653, 2.691, 4.69], [-0.004, 0.0, 4.692], [-1.555, 2.683, 4.69], [-3.104, 5.376, 4.692], [-6.212, -3.584, 5.265], [-1.546, 4.474, 5.254], [-4.658, -0.898, 5.265], [-6.208, 1.803, 5.254], [-1.564, -0.898, 5.254], [-3.106, 1.793, 5.28], [-4.661, 4.482, 5.264], [-1.581, -0.909, 7.158], [-6.208, 1.823, 7.159], [-1.529, 4.464, 7.157], [-4.659, 4.488, 7.175], [-6.208, -3.59, 7.176], [-4.665, -0.9, 7.176], [-3.106, 1.793, 7.212], [-6.208, 0.032, 7.712], [-0.031, -0.013, 7.71], [-3.08, 5.358, 7.709], [-4.66, -2.69, 7.764], [-3.124, -0.012, 7.774], [-1.535, 2.68, 7.776], [-4.66, 2.711, 7.775], [-6.2, 0.11, 9.598], [-0.103, -0.047, 9.595], [-3.016, 5.313, 9.594], [-4.66, -2.691, 9.695], [-3.159, -0.03, 9.716], [-4.658, 2.749, 9.718], [-1.502, 2.659, 9.718], [-6.26, 1.898, 10.216], [-1.439, 4.471, 10.221], [-1.622, -0.992, 10.212], [-4.756, -0.891, 10.281], [-6.17, -3.676, 10.279], [-4.604, 4.564, 10.277], [-3.106, 1.792, 10.269], [-6.187, -1.022, 12.232], [-4.002, 5.878, 12.225], [-6.895, 3.218, 12.23], [-3.102, 1.787, 12.494], [-5.461, 1.338, 14.155], [-1.511, -0.004, 14.166], [-2.331, 4.073, 14.156], [-4.655, -2.696, 14.208], [-1.537, 6.289, 15.834], [-4.634, 3.587, 15.806], [-0.788, 2.264, 15.816], [-3.871, -0.41, 15.813], [-3.1, 1.826, 17.528], [-6.203, -0.868, 17.521], [-3.866, 5.848, 17.492], [-6.974, 3.157, 17.511], [-2.307, 4.094, 19.253], [-5.424, 1.368, 19.277], [-1.572, 0.019, 19.251], [-4.626, -2.676, 19.246], [-3.892, -0.449, 20.998], [-0.76, 2.277, 20.917], [-4.596, 3.614, 20.994], [-1.557, 6.363, 20.993]]}}], "notes_on_the_results": {"notes": ["the search could add or remove atoms at the chemical potentials given, as if from a reservoir, and the interface energy includes what that gained; had the two crystals been their only source, with pure elements left over, the same cells would give 2.04 J/m², or less if those elements reacted in turn"]}, "run_times": ["structure search with the learned potential PET-MAD (157 atoms): 714 s on 16 vCPUs (AMD EPYC).", "r²SCAN relaxation in our DFT code (157 atoms): 186 s on 16 vCPUs (Intel Xeon).", "r²SCAN single point in our DFT code (157 atoms): 294 s on 16 vCPUs (AMD EPYC)."]}